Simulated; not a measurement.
{"subject": "A step of wet etching: the Ge–H bond of Ge(GeH₃)₂F–H, attacked in water by HF, with 3 further water molecules", "context": "The cluster is a free molecule that stands for one site of germanium, with no lattice to hold it. The etchant is met in dilute HF. Clusters and etchants are crossed systematically, so this needn't be a workable etch, and one step's rate isn't a film's etch rate.", "cluster_smiles": "[F][Ge:1]([GeH3])([GeH3])[H:2]", "etchant_smiles": "[FH:3]", "numbered_atoms": "1 is the centre, 2 leaves it, and 3 or an atom like it attacks. Protons on N, O, S and halogens are free to move, so the names are of the starting forms.", "total_charge": 0, "method": {"search": "A learned potential (OrbMol-v2), with a correction for the solvent that we fitted to DFT, searched at random for the complexes, intermediates and saddles, with protons passing directly or by way of the other molecules. It kept only paths on which the named etchant breaks the named bond, though a water may bind the centre too, and which leave the cluster's other bonds whole. So an attack by another of the molecules, on another bond or on a capping group may be faster. Most of that search ran on a quicker network that we taught to copy the potential, which then refined the lowest. All structures are closed shells, so no path by way of radicals, or of the solid's own electrons and holes, was searched.", "structures_and_vibrations": "B3LYP-D4 in PySCF, in a C-PCM continuum of water with SMD's radii (but at least 2 Å for metals), then converged the lowest candidates, followed each saddle downhill to both its ends by relaxations in short steps, and gave the vibrations, by differences of its forces. Its basis is def2-SVP on H to F, and def2-TZVP on heavier atoms without the main groups' f functions, with diffuse functions on N, chalcogens and halogens. Every structure, vibration and energy here is from DFT or beyond. ", "energies": "Final energies are single points by PySCF, in the def2-TZVPD basis with density fitting, in SMD's continuum of water at 25 °C, with SMD18's radii for Br and I and at least 2 Å for each metal. Elements past Kr have def2's scalar-relativistic core potentials, and there is no other relativity, no spin–orbit coupling and no counterpoise correction. The second continuum is C-PCM, with 1.2 times the van der Waals radii (1.32 Å for H, and at least 2.4 Å for metals) and no surface tensions. The values in a vacuum are on the same structures. There most ions with two or more negative charges don't bind their last electrons, which only the basis holds in. CCSD(T) is a composite estimate of its basis limit in a vacuum, with ωB97M-V's solvation energy added: Hartree–Fock in quadruple zeta, MP2's correlation extrapolated from triple and quadruple zeta (both by PySCF), and Psi4's DLPNO-CCSD(T) less its local MP2 in triple zeta, with its normal cut-offs, but for a tight one on pairs and looser ones on triples. The bases are jun-cc-pV(n+d)Z for H, B to F and Al to Cl, cc-pwCVnZ for the d block, and aug-cc-pwCVnZ less its highest diffuse shell for the heavier p block, with core potentials from Cu on. The d block's outer cores and the heavier p block's d shells are correlated, and other cores are frozen. On 14 small reactions of ours, the local approximation was 0.014 eV (0.6% of their mean size) from canonical CCSD(T) on average, and at most 0.04 eV (3%), and bound every complex a little too weakly.", "charges_and_bond_orders": "Charges, Wiberg's bond orders (both in intrinsic atomic orbitals) and frontier levels are ωB97M-V's in SMD. Atoms are numbered by their lines in that point's own structure, and angles are in degrees.", "free_energies": "A free energy adds to each method's energy the zero-point and thermal terms of a rigid rotor and harmonic oscillator, with Grimme's free-rotor entropy for soft modes, at 1 mol/L. Each state is the lowest arrangement that was found for it, with no symmetry number or entropy of conformers, so values are for one bond. Changes of conformer and of hydrogen bonds, the moves of protons away from an intermediate's centre or within the reactants' and products' complexes, and a metal's uptake of water are all taken to be fast.", "barriers_and_rates": "The barrier is the largest rise in free energy along the path, from the separate reactants, their complex, or any intermediate that is reached before that rise's top. B3LYP-D4, with estimated thermal terms, judges which minima off the path are so reached. But where such a minimum seemed deep enough to raise the barrier, and its way in lay within about 30 kJ/mol of that top, ωB97M-V at 25 °C settles it for all methods. Every method's barrier is along the path that is lowest by ωB97M-V, which needn't be its own lowest. Rates are Eyring's, with no tunnelling or recrossing. The continuum is that of pure water at 25 °C at every temperature, which is a rough stand-in for a hot or concentrated bath, and its own entropy is counted in the energy. Bringing molecules together costs a gas's entropy here, so a barrier from the separate reactants probably grows too fast with temperature, by roughly 15 kJ/mol in 100 K, and these rates give no reliable activation energy."}, "known_errors": "These calculations missed their check against measurements, in every method. On 31 measured rates of molecules in water, ωB97M-V's barriers are 13 kJ/mol (17%) off on average, which is over a hundredfold in rate. It orders 49 of 53 clearly different pairs of molecules' rates rightly, but its differences are about as far off as the measured ones are large. Against 19 etch rates of Si, Ge and their compounds, each taken as one site's barrier, it's 27 kJ/mol (30%) off, and orders only 16 of 21 clear pairs rightly, so it doesn't predict selectivities. Its 22 activation energies are 30 kJ/mol (51%) too low on average. No molecule tested an oxidation, fluoride's attack on Si, or any bond of Si or Ge but Si–O, and nothing tested HfO₂, ZrO₂, a low-k film or any III–V compound but AlN. For bonds of Ge, ωB97M-V rightly makes SiGe slower than Si in TMAH, but with a barrier 40 kJ/mol (46%) too high. That of Ge in H₂O₂ is 57 (83%) too high, which wrongly makes it slower than Si there, though it really etches far faster. In our own tests, three new searches in place of the one, with an earlier and less thorough way of following them up, moved 102 barriers by 4 kJ/mol (6%) on average, 13 of them by over 10, and by at most 26. Converging and vibrating the structures again in a triple-zeta basis on every atom moved 21 smaller cases' barriers by 1.2 kJ/mol (1.4%) on average, and by at most 4. The forces leave out the grid's response. Adding it, on a finer grid, moved 34 structures' free energies by 0.3 kJ/mol on average (0.4% of a typical barrier), and by at most 3.", "separate_reactants": {"about": "The zero of every level is the cluster alone at 1 mol/L, and the etchant together with its waters at 1 mol/L, each in the continuum.", "cluster": {"centre": "Ge2", "centre's_charge": 0.63, "centre's_neighbours": [{"atoms": "Ge2–H5", "group": "H, which leaves", "length_ang": 1.546, "bond_order": 0.94, "charge": -0.09}, {"atoms": "Ge2–F1", "group": "F", "length_ang": 1.829, "bond_order": 0.57, "charge": -0.62, "hydrogen_bonds_accepted": 0, "angle_from_the_leaving_atom": 102}, {"atoms": "Ge2–Ge3", "group": "GeH₃", "length_ang": 2.442, "bond_order": 0.97, "charge": 0.28, "angle_from_the_leaving_atom": 113}, {"atoms": "Ge2–Ge4", "group": "GeH₃", "length_ang": 2.442, "bond_order": 0.97, "charge": 0.28, "angle_from_the_leaving_atom": 113}], "highest_filled_eV": -9.342, "lowest_empty_eV": 1.012}, "etchant_with_its_waters": {"molecules": "HF + 3 H₂O", "highest_filled_eV": -11.694}}, "mechanism": "associative: the centre takes a new group, and the bond breaks afterwards", "lowest_path_found": [{"point": "the reactants' complex", "molecules": "Ge₃H₇F + HF + 3 H₂O", "free_energy_at_25_C_kJ_per_mol": {"ωB97M-V": 26.3, "PBE0-D3(BJ)": 23.9, "r²SCAN-D4": 24.3, "LC-ωPBE-D3(BJ)": 26.4, "ωB97M-V in C-PCM": 35.9}, "energy_without_thermal_terms_by_ωB97M-V_kJ_per_mol": -26.4, "centre": "Ge2", "centre's_charge": 0.61, "centre's_neighbours": [{"atoms": "Ge2–H5", "group": "H, which leaves", "length_ang": 1.544, "bond_order": 0.95, "charge": -0.07}, {"atoms": "Ge2–F1", "group": "F", "length_ang": 1.848, "bond_order": 0.55, "charge": -0.58, "hydrogen_bonds_accepted": 1, "angle_from_the_leaving_atom": 100}, {"atoms": "Ge2–Ge3", "group": "GeH₃", "length_ang": 2.442, "bond_order": 0.97, "charge": 0.28, "angle_from_the_leaving_atom": 114}, {"atoms": "Ge2–Ge4", "group": "GeH₃", "length_ang": 2.445, "bond_order": 0.97, "charge": 0.28, "angle_from_the_leaving_atom": 114}]}, {"point": "saddle 1", "what": "Between the two ends of its descents, Ge2–F6 forms, H16 moves from F6 to O9 and H21 moves from O9 to O8.", "unstable_mode_per_cm": "409i", "that_mode_mostly_changes": ["O9–H21", "O8–H21"], "free_energy_at_25_C_kJ_per_mol": {"ωB97M-V": 44.0, "PBE0-D3(BJ)": 42.6, "r²SCAN-D4": 33.4, "LC-ωPBE-D3(BJ)": 42.5, "ωB97M-V in C-PCM": 53.1}, "energy_without_thermal_terms_by_ωB97M-V_kJ_per_mol": -10.5, "note": "By ωB97M-V, with the thermal terms, it lies under a neighbouring minimum, and so is no barrier from that side.", "centre": "Ge2", "centre's_charge": 0.63, "centre's_neighbours": [{"atoms": "Ge2–H5", "group": "H, which leaves", "length_ang": 1.54, "bond_order": 0.94, "charge": -0.09}, {"atoms": "Ge2–F1", "group": "F", "length_ang": 1.895, "bond_order": 0.47, "charge": -0.67, "hydrogen_bonds_accepted": 0, "angle_from_the_leaving_atom": 95}, {"atoms": "Ge2–Ge3", "group": "GeH₃", "length_ang": 2.438, "bond_order": 0.97, "charge": 0.26, "angle_from_the_leaving_atom": 118}, {"atoms": "Ge2–Ge4", "group": "GeH₃", "length_ang": 2.435, "bond_order": 0.97, "charge": 0.27, "angle_from_the_leaving_atom": 118}, {"atoms": "Ge2–F6", "group": "F", "length_ang": 2.325, "bond_order": 0.18, "charge": -0.65, "hydrogen_bonds_accepted": 2, "angle_from_the_leaving_atom": 82}], "other_changing_bonds": [{"atoms": "F6–H16", "length_ang": 1.492, "bond_order": 0.17}, {"atoms": "O8–H21", "length_ang": 1.158, "bond_order": 0.47}, {"atoms": "O9–H16", "length_ang": 1.021, "bond_order": 0.67}, {"atoms": "O9–H21", "length_ang": 1.27, "bond_order": 0.37}]}, {"point": "intermediate 1", "what": "an adduct", "molecules": "Ge₃H₇F₂⁻ + H₃O⁺ + 2 H₂O", "free_energy_at_25_C_kJ_per_mol": {"ωB97M-V": 44.9, "PBE0-D3(BJ)": 44.2, "r²SCAN-D4": 35.3, "LC-ωPBE-D3(BJ)": 44.0, "ωB97M-V in C-PCM": 54.1}, "energy_without_thermal_terms_by_ωB97M-V_kJ_per_mol": -11.4, "centre": "Ge2", "centre's_charge": 0.63, "centre's_neighbours": [{"atoms": "Ge2–H5", "group": "H, which leaves", "length_ang": 1.539, "bond_order": 0.94, "charge": -0.09}, {"atoms": "Ge2–F1", "group": "F", "length_ang": 2.3, "bond_order": 0.19, "charge": -0.65, "hydrogen_bonds_accepted": 2, "angle_from_the_leaving_atom": 82}, {"atoms": "Ge2–Ge3", "group": "GeH₃", "length_ang": 2.434, "bond_order": 0.97, "charge": 0.27, "angle_from_the_leaving_atom": 118}, {"atoms": "Ge2–Ge4", "group": "GeH₃", "length_ang": 2.438, "bond_order": 0.97, "charge": 0.26, "angle_from_the_leaving_atom": 118}, {"atoms": "Ge2–F6", "group": "F", "length_ang": 1.9, "bond_order": 0.46, "charge": -0.68, "hydrogen_bonds_accepted": 0, "angle_from_the_leaving_atom": 95}], "imaginary_modes_counted_as_real_per_cm": ["4i"]}, {"point": "saddle 2", "what": "Between the two ends of its descents, Ge2–H5 breaks and H17 moves from O7 to H5.", "unstable_mode_per_cm": "1037i", "that_mode_mostly_changes": ["H5–H17", "O7–H17"], "free_energy_at_25_C_kJ_per_mol": {"ωB97M-V": 122.3, "PBE0-D3(BJ)": 114.3, "r²SCAN-D4": 100.7, "LC-ωPBE-D3(BJ)": 126.6, "ωB97M-V in C-PCM": 130.5}, "energy_without_thermal_terms_by_ωB97M-V_kJ_per_mol": 80.6, "centre": "Ge2", "centre's_charge": 0.86, "centre's_neighbours": [{"atoms": "Ge2–H5", "group": "H, which leaves", "length_ang": 1.884, "bond_order": 0.4, "charge": -0.28}, {"atoms": "Ge2–F1", "group": "F", "length_ang": 1.909, "bond_order": 0.45, "charge": -0.67, "hydrogen_bonds_accepted": 0, "angle_from_the_leaving_atom": 170}, {"atoms": "Ge2–Ge3", "group": "GeH₃", "length_ang": 2.444, "bond_order": 0.93, "charge": 0.29, "angle_from_the_leaving_atom": 87}, {"atoms": "Ge2–Ge4", "group": "GeH₃", "length_ang": 2.444, "bond_order": 0.93, "charge": 0.27, "angle_from_the_leaving_atom": 90}, {"atoms": "Ge2–F6", "group": "F", "length_ang": 1.845, "bond_order": 0.54, "charge": -0.58, "hydrogen_bonds_accepted": 1, "angle_from_the_leaving_atom": 83}], "other_changing_bonds": [{"atoms": "H5–H17", "length_ang": 1.048, "bond_order": 0.36}, {"atoms": "O7–H17", "length_ang": 1.19, "bond_order": 0.45}], "other_imaginary_modes_counted_as_real_per_cm": ["20i"]}, {"point": "the products' complex", "molecules": "Ge₃H₆F₂ + H₂ + 3 H₂O", "free_energy_at_25_C_kJ_per_mol": {"ωB97M-V": -3.3, "PBE0-D3(BJ)": 13.7, "r²SCAN-D4": -0.1, "LC-ωPBE-D3(BJ)": 7.5, "ωB97M-V in C-PCM": -2.6}, "energy_without_thermal_terms_by_ωB97M-V_kJ_per_mol": -36.2, "centre": "Ge2", "centre's_charge": 0.98, "centre's_neighbours": [{"atoms": "Ge2–H5", "group": "H₂, which leaves", "length_ang": 3.212, "bond_order": 0, "charge": 0.0}, {"atoms": "Ge2–F1", "group": "F", "length_ang": 1.835, "bond_order": 0.55, "charge": -0.62, "hydrogen_bonds_accepted": 0}, {"atoms": "Ge2–Ge3", "group": "GeH₃", "length_ang": 2.452, "bond_order": 0.93, "charge": 0.3}, {"atoms": "Ge2–Ge4", "group": "GeH₃", "length_ang": 2.45, "bond_order": 0.93, "charge": 0.3}, {"atoms": "Ge2–F6", "group": "F", "length_ang": 1.826, "bond_order": 0.57, "charge": -0.57, "hydrogen_bonds_accepted": 1}]}], "barrier": {"at_25_C_kJ_per_mol": {"ωB97M-V": 122.3, "PBE0-D3(BJ)": 114.3, "r²SCAN-D4": 100.7, "LC-ωPBE-D3(BJ)": 126.6, "ωB97M-V in C-PCM": 130.5}, "range_over_the_methods_kJ_per_mol": 29.8, "that_range_as_percent_of_ωB97M-V's_barrier": 24, "by_ωB97M-V_it_runs": "from the separate reactants to saddle 2", "its_parts_by_ωB97M-V_kJ_per_mol": {"energy_in_a_vacuum": 106.9, "the_continuum": -26.3, "zero_point_energy": -7.0, "thermal_enthalpy": 2.7, "minus_T_times_entropy": 45.9}, "the_same_rise_by_the_structures'_B3LYP-D4_kJ_per_mol": 122.7}, "rates": [{"celsius": 25, "barrier_by_ωB97M-V_kJ_per_mol": 122.3, "log10_of_the_rate_per_second_with_1_mol_per_L_of_etchant": {"ωB97M-V": -8.6, "PBE0-D3(BJ)": -7.2, "r²SCAN-D4": -4.9, "LC-ωPBE-D3(BJ)": -9.4, "ωB97M-V in C-PCM": -10.1}, "log10_of_the_dilute_rate_constant_from_the_separate_reactants_by_ωB97M-V_L_per_mol_s": -8.6}, {"celsius": 80, "barrier_by_ωB97M-V_kJ_per_mol": 131.4, "log10_of_the_rate_per_second_with_1_mol_per_L_of_etchant": {"ωB97M-V": -6.6, "PBE0-D3(BJ)": -5.4, "r²SCAN-D4": -3.4, "LC-ωPBE-D3(BJ)": -7.2, "ωB97M-V in C-PCM": -7.8}}], "another_path": {"mechanism": "direct: no adduct of the new group was found to lie on the path", "points": ["the reactants' complex", {"point": "saddle 3", "what": "Between the two ends of its descents, Ge2–F6 forms, Ge2–H5 breaks, H16 moves from F6 to O9, H17 moves from O7 to H5, H18 moves from O8 to O7 and H20 moves from O9 to O8.", "unstable_mode_per_cm": "1090i", "that_mode_mostly_changes": ["H5–H17", "O7–H17"], "free_energy_at_25_C_kJ_per_mol": {"ωB97M-V": 126.2, "PBE0-D3(BJ)": 120.4, "r²SCAN-D4": 104.8, "LC-ωPBE-D3(BJ)": 130.3, "ωB97M-V in C-PCM": 145.5}, "energy_without_thermal_terms_by_ωB97M-V_kJ_per_mol": 83.5, "centre": "Ge2", "centre's_charge": 0.83, "centre's_neighbours": [{"atoms": "Ge2–H5", "group": "H, which leaves", "length_ang": 1.807, "bond_order": 0.44, "charge": -0.24}, {"atoms": "Ge2–F1", "group": "F", "length_ang": 1.844, "bond_order": 0.54, "charge": -0.58, "hydrogen_bonds_accepted": 1, "angle_from_the_leaving_atom": 84}, {"atoms": "Ge2–Ge3", "group": "GeH₃", "length_ang": 2.444, "bond_order": 0.93, "charge": 0.3, "angle_from_the_leaving_atom": 89}, {"atoms": "Ge2–Ge4", "group": "GeH₃", "length_ang": 2.447, "bond_order": 0.94, "charge": 0.27, "angle_from_the_leaving_atom": 94}, {"atoms": "Ge2–F6", "group": "F", "length_ang": 1.959, "bond_order": 0.4, "charge": -0.64, "hydrogen_bonds_accepted": 1, "angle_from_the_leaving_atom": 168}], "other_changing_bonds": [{"atoms": "H5–H17", "length_ang": 1.04, "bond_order": 0.35}, {"atoms": "O7–H17", "length_ang": 1.196, "bond_order": 0.45}, {"atoms": "O7–H18", "length_ang": 1.023, "bond_order": 0.66}, {"atoms": "O8–H18", "length_ang": 1.574, "bond_order": 0.17}]}, "the products' complex"], "barrier_at_25_C_kJ_per_mol": {"ωB97M-V": 126.2, "PBE0-D3(BJ)": 120.4, "r²SCAN-D4": 104.8, "LC-ωPBE-D3(BJ)": 130.3, "ωB97M-V in C-PCM": 145.5}}, "other_minima": [{"point": "intermediate 2", "what": "an adduct", "molecules": "Ge₃H₉OF + HF + 2 H₂O", "free_energy_at_25_C_kJ_per_mol": {"ωB97M-V": 23.4, "PBE0-D3(BJ)": 28.5, "r²SCAN-D4": 25.0, "LC-ωPBE-D3(BJ)": 25.7, "ωB97M-V in C-PCM": 24.5}, "energy_without_thermal_terms_by_ωB97M-V_kJ_per_mol": -27.9, "centre": "Ge2", "centre's_charge": 0.57, "centre's_neighbours": [{"atoms": "Ge2–H5", "group": "H, which leaves", "length_ang": 1.535, "bond_order": 0.94, "charge": -0.08}, {"atoms": "Ge2–F1", "group": "F", "length_ang": 1.914, "bond_order": 0.45, "charge": -0.62, "hydrogen_bonds_accepted": 1, "angle_from_the_leaving_atom": 94}, {"atoms": "Ge2–Ge3", "group": "GeH₃", "length_ang": 2.435, "bond_order": 0.97, "charge": 0.29, "angle_from_the_leaving_atom": 117}, {"atoms": "Ge2–Ge4", "group": "GeH₃", "length_ang": 2.44, "bond_order": 0.97, "charge": 0.28, "angle_from_the_leaving_atom": 119}, {"atoms": "Ge2–O8", "group": "OH₂", "length_ang": 2.507, "bond_order": 0.17, "charge": -0.76, "hydrogen_bonds_accepted": 0, "angle_from_the_leaving_atom": 77}], "imaginary_modes_counted_as_real_per_cm": ["9i"]}], "net_reaction": {"about": "That bond's reaction with the neutral reagent, between separate molecules in the continuum with no explicit water, each at 1 mol/L but for water, which is pure. Against eight measured equilibria, ωB97M-V's net reactions are 28 kJ/mol (109%) too favourable for the four in which HF replaces a borate's OH, and 6 (47%) off on average for the rest. Against the NBS tables (Wagman et al., J. Phys. Chem. Ref. Data 11, Suppl. 2, 1982), ωB97M-V in SMD hydrates a lone HF 14 kJ/mol (43%) too weakly, and a water 4 kJ/mol (16%) too strongly, which by itself makes the side with HF too high.", "smiles": "F + [F][GeH]([GeH3])[GeH3] >> [F][Ge]([F])([GeH3])[GeH3] + [H][H]", "free_energy_at_25_C_kJ_per_mol": {"ωB97M-V": -46.9, "PBE0-D3(BJ)": -38.7, "r²SCAN-D4": -53.8, "LC-ωPBE-D3(BJ)": -40.5, "CCSD(T)": -39.3, "ωB97M-V in C-PCM": -44.7}, "energy_without_thermal_terms_by_ωB97M-V_kJ_per_mol": -43.3}, "other_saddles_or_held_points": {"about": "These are the structures' own B3LYP-D4 energies, with no thermal terms, above the reactants' complex. None is on the paths above.", "list": [{"between": ["the reactants' complex", "intermediate 2"], "is_a_saddle": false, "energy_kJ_per_mol": 12.4, "changing_bonds_ang": ["Ge–O 3.46"]}, {"between": ["the reactants' complex", "a side reaction's product"], "is_a_saddle": true, "energy_kJ_per_mol": 40.8, "changing_bonds_ang": ["F–Ge 3.10", "F–H 1.01", "Ge–O 1.95", "F–H 1.42", "O–H 1.02", "O–H 1.41", "O–H 1.11", "O–H 1.34", "O–H 1.04"]}]}, "starts_in_the_search": 9515, "series": ["Ge–H, with F or GeH₃ on the centre, in which what changes is the number of GeH₃ groups on the centre", "MF–H with two M′H₃ groups, in which what changes is the elements M and M′", "Ge(GeH₃)₂F–H with each etchant"], "structures_ang": {"the separate cluster": ["F 1.054 2.004 -0.626", "Ge 0.324 0.703 0.434", "Ge -2.019 0.605 -0.248", "Ge 1.699 -1.270 0.008", "H 0.530 1.302 1.844", "H -2.104 0.180 -1.725", "H -2.745 -0.435 0.626", "H -2.685 1.982 -0.069", "H 3.180 -0.958 0.292", "H 1.537 -1.699 -1.462", "H 1.228 -2.412 0.928"], "the reactants' complex": ["F 0.256 -2.140 1.412", "Ge 1.094 -2.171 -0.235", "Ge 2.311 -0.055 -0.316", "Ge -0.748 -2.510 -1.807", "H 1.998 -3.409 -0.054", "F 0.286 1.975 2.454", "O -1.138 0.139 1.876", "O -0.337 3.295 0.092", "O -1.884 1.088 -0.524", "H 1.365 1.068 -0.763", "H 2.883 0.261 1.078", "H 3.462 -0.195 -1.330", "H -0.331 -3.530 -2.882", "H -1.973 -3.036 -1.036", "H -1.100 -1.174 -2.486", "H -0.637 -0.698 1.761", "H -1.461 0.387 0.965", "H -0.309 1.150 2.228", "H -0.055 2.957 0.968", "H -0.857 4.090 0.286", "H -1.477 0.594 -1.252", "H -1.346 1.913 -0.434"], "saddle 1": ["F -1.139 2.231 3.056", "Ge -1.087 1.040 1.583", "Ge 0.843 2.001 0.446", "Ge -0.845 -1.045 2.818", "H -2.485 1.408 1.054", "F -1.151 -0.400 -0.241", "O 0.851 -2.034 -0.576", "O 1.290 -0.892 -2.829", "O -0.699 0.462 -2.550", "H 0.416 2.756 -0.831", "H 1.571 2.996 1.375", "H 1.834 0.892 0.042", "H 0.533 -1.670 2.521", "H -1.935 -2.057 2.410", "H -0.947 -0.796 4.338", "H -0.953 0.172 -1.605", "H 1.518 -1.866 0.108", "H 0.081 -1.443 -0.344", "H 1.186 -1.524 -3.561", "H 1.232 -1.424 -1.951", "H 0.355 -0.211 -2.774", "H -0.467 1.403 -2.490"], "intermediate 1": ["F 1.121 -0.027 -0.560", "Ge 1.048 1.452 1.200", "Ge 0.535 3.040 -0.573", "Ge -0.708 0.001 2.069", "H 2.508 0.993 1.366", "F 1.095 2.674 2.653", "O 1.001 -2.539 -0.040", "O -0.978 -0.325 -2.004", "O -1.172 -2.691 -1.255", "H 1.598 2.979 -1.689", "H 0.478 4.483 -0.027", "H -0.836 2.703 -1.194", "H -0.132 -1.345 2.559", "H -1.756 -0.291 0.978", "H -1.419 0.681 3.260", "H 0.883 -2.644 0.917", "H -1.682 0.247 -1.662", "H 1.135 -1.553 -0.186", "H -0.162 -0.107 -1.458", "H -1.187 -1.694 -1.630", "H -0.258 -2.735 -0.714", "H -1.112 -3.302 -2.010"], "saddle 2": ["F -2.189 2.310 0.958", "Ge -0.574 1.480 0.368", "Ge 0.658 3.556 -0.012", "Ge -1.670 -0.097 -1.144", "H 1.068 0.591 0.115", "F -0.415 0.838 2.091", "O 1.512 -1.570 0.487", "O 0.890 -2.907 -1.714", "O -0.272 -1.857 2.405", "H 1.599 3.790 1.186", "H 1.499 3.382 -1.291", "H -0.293 4.758 -0.166", "H -0.755 -0.323 -2.363", "H -1.868 -1.436 -0.407", "H -3.036 0.440 -1.609", "H -0.465 -0.894 2.397", "H 1.278 -0.423 0.274", "H 0.836 -1.813 1.194", "H 1.671 -3.124 -2.249", "H 0.346 -2.340 -2.286", "H -1.094 -2.283 2.115", "H 1.274 -2.076 -0.349"], "the products' complex": ["F -1.588 0.159 -2.467", "Ge -0.801 -0.273 -0.867", "Ge -0.795 1.887 0.294", "Ge -1.780 -2.463 -0.370", "H -3.727 0.109 0.401", "F 0.835 -0.541 -1.630", "O 3.030 1.042 -1.113", "O 0.595 -0.981 1.290", "O 2.666 0.778 1.596", "H -1.148 1.652 1.769", "H 0.602 2.511 0.159", "H -1.850 2.779 -0.380", "H -2.396 -2.410 1.035", "H -0.656 -3.510 -0.429", "H -2.859 -2.762 -1.424", "H 2.242 0.526 -1.379", "H 2.849 1.945 -1.415", "H 3.459 0.377 1.982", "H -3.928 0.456 -0.246", "H 1.004 -1.842 1.114", "H 1.358 -0.367 1.435", "H 2.887 0.927 0.643"], "saddle 3": ["F 0.134 1.162 1.211", "Ge 0.601 0.663 -0.502", "Ge 2.574 1.813 -1.374", "Ge -0.837 -1.094 -1.414", "H 1.694 -0.508 0.334", "F -0.634 2.084 -1.046", "O 0.964 -2.155 1.659", "O -1.052 -0.844 2.605", "O -3.120 1.652 -0.083", "H 3.543 0.746 -1.916", "H 2.192 2.800 -2.491", "H 3.245 2.571 -0.213", "H -0.008 -2.376 -1.617", "H -1.968 -1.368 -0.404", "H -1.446 -0.640 -2.753", "H -2.219 1.829 -0.438", "H 1.365 -1.289 0.937", "H 0.117 -1.747 2.062", "H -0.783 -0.010 2.161", "H -1.892 -1.093 2.187", "H -3.148 0.688 0.018", "H 0.679 -2.883 1.078"], "intermediate 2": ["F 1.124 1.773 -1.099", "Ge -0.158 0.368 -0.884", "Ge -1.045 0.209 -3.146", "Ge 1.417 -1.329 -0.114", "H -1.001 1.134 0.145", "F 0.294 1.127 2.861", "O 1.885 2.256 1.404", "O -1.960 -1.272 -0.293", "O -1.396 -1.060 2.375", "H -0.130 0.970 -4.125", "H -2.464 0.805 -3.209", "H -1.106 -1.274 -3.560", "H 0.827 -2.735 -0.334", "H 2.714 -1.194 -0.937", "H 1.755 -1.151 1.377", "H 0.938 1.595 2.235", "H 1.894 3.209 1.585", "H 1.650 2.164 0.446", "H -1.811 -1.286 0.687", "H -1.746 -2.167 -0.596", "H -0.775 -0.310 2.478", "H -0.907 -1.830 2.703"]}, "run_times": ["search by a learned potential (OrbMol-v2) plus a model of solvation, 4 runs (11 to 22 atoms): 63 to 1,136 s each on 16 vCPUs (AMD EPYC).", "convergence of saddles, with the descents to their ends, by B3LYP-D4 in C-PCM water, in PySCF, 6 runs (22 atoms): 66 to 933 s each on 8 vCPUs (AMD EPYC, Intel Xeon).", "relaxation of the lowest candidates by B3LYP-D4 in C-PCM water, in PySCF, 4 runs (22 atoms): 349 to 497 s each on 8 vCPUs (AMD EPYC).", "vibrations by B3LYP-D4 in C-PCM water, in PySCF, 8 runs (11 to 22 atoms): 109 to 874 s each on 16 vCPUs (AMD EPYC, Intel Xeon).", "relaxation of the lowest candidates by B3LYP-D4 in C-PCM water, in PySCF, 5 runs (2 to 11 atoms): 12 to 253 s each on 4 vCPUs (AMD EPYC).", "vibrations by B3LYP-D4 in C-PCM water, in PySCF, 4 runs (2 to 11 atoms): 4 to 311 s each on 4 vCPUs (AMD EPYC).", "search by a learned potential (OrbMol-v2) plus a model of solvation, 2 runs (2 atoms): 11 to 13 s each on 4 vCPUs (AMD EPYC).", "def2-TZVPD single points in PySCF, in four functionals in SMD water, and in ωB97M-V also in C-PCM and a vacuum, 12 runs (2 to 22 atoms): 5 to 691 s each on 4 vCPUs (AMD EPYC, Intel Xeon)."]}